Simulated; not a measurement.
{"formula": "CaVSi4O10", "space_group": "P4/ncc", "property": "electric field gradients and quadrupole couplings", "method": {"name": "r²SCAN+U (U = 1 eV on V)", "program": "dft", "known_error": "In our tests on 74 crystals, none a known magnet or with a U, 83 quadrupole couplings lay typically 10% from the measured ones, but small ones can be far off, and in four salts with nearly degenerate d orbitals Fe's Mössbauer splittings were mostly 1.6 to 3 times too large."}, "notes": ["The gradients are for atoms at rest. Vzz is the tensor's principal value of largest size. A coupling is the size of eQVzz/h, for the isotope's tabulated quadrupole moment Q (Stone, IAEA, INDC(NDS)-0833, 2021). A site's number counts its element's sites in the structure's order.", "The remaining notes are on the crystal's structure and ground state.", "In our tests on oxides, the gap in r²SCAN with a U missed measured ones by 0.5 eV on average, and was about as often too wide as too narrow.", "r²SCAN+U can choose the wrong magnetic order, or give one to a crystal that really has none."], "caution": "The crystal's structure or ground state is in some doubt; see the notes after the results.", "structure": {"origin_choice": 2, "cell": {"a": 7.425, "c": 15.172}, "sites": [["Ca", "4b", 0.75, 0.25, 0], ["V", "4c", 0.25, 0.25, 0.0744], ["Si", "16g", 0.0019, 0.0804, 0.3522], ["O", "8f", 0.5448, 0.4552, 0.25], ["O", "16g", 0.0021, 0.2029, 0.8721], ["O", "16g", 0.0029, 0.645, 0.4182]], "relaxed_in": "r²SCAN+U (U = 1 eV on V)", "starting_structure": "a calculated one from the Materials Project"}, "values": {"sites": {"Ca": {"Vzz_1e21_V_per_m2": -1.37, "asymmetry": 0.03, "isotope": "43Ca", "quadrupole_coupling_size_MHz": 1.35, "highest_NQR_line_MHz": 0.289}, "V": {"Vzz_1e21_V_per_m2": 13.9, "asymmetry": 0.75, "Vzz_axis": "along c", "isotope": "51V", "quadrupole_coupling_size_MHz": 17.4, "highest_NQR_line_MHz": 3.51}, "Si": {"Vzz_1e21_V_per_m2": -3.33, "asymmetry": 0.27}, "O1": {"Vzz_1e21_V_per_m2": 9.75, "asymmetry": 0.08, "isotope": "17O", "quadrupole_coupling_size_MHz": 6.04, "highest_NQR_line_MHz": 1.81}, "O2": {"Vzz_1e21_V_per_m2": 8.74, "asymmetry": 0.28, "isotope": "17O", "quadrupole_coupling_size_MHz": 5.41, "highest_NQR_line_MHz": 1.6}, "O3": {"Vzz_1e21_V_per_m2": 4.86, "asymmetry": 0.59, "isotope": "17O", "quadrupole_coupling_size_MHz": 3.01, "highest_NQR_line_MHz": 0.851}}}, "ground_state": {"method": "r²SCAN+U", "program": "dft", "energy_above_hull_meV_per_atom": 66, "magnetic_order": "antiferromagnetic"}, "notes_on_the_results": {"notes": ["By Löwdin's projections, V's d orbitals hold 3.43 electrons, and dxy + dx²−y² − (dxz + dyz)/2 − dz² is −0.07, with z along the axis of Vzz. These counts move charge from anions to cations, so they compare only between sites with like neighbours, and to about 0.03 electron. A positive imbalance makes Vzz more positive, but uneven p orbitals, which aren't counted, often outweigh it.", "The gradients are those of the magnetic state, whose order, uneven filling of the orbitals or slight distortion can give a site a gradient or an asymmetry that the structure's symmetry forbids. Where it makes a site's atoms differ, the largest is given. Vzz runs from −3.33 to −2.67 at Si. An NQR line leaves out the hyperfine field of that order, which would split it.", "The remaining notes are on the crystal's structure and ground state.", "A distortion to a lower symmetry strains the crystal by up to 0.2% and shifts atoms by up to 0.07 Å, which is averaged out in the structure that is given."]}, "run_times": {"this_property": ["r²SCAN+U single point with electric field gradients (128 atoms, 24 k-points, spin-polarised): 7.8 min on 16 vCPUs (AMD EPYC).", "r²SCAN+U single point (128 atoms, 24 k-points, spin-polarised): 8.1 min on 16 vCPUs (AMD EPYC).", "Together these used 4.3 vCPU-hours."]}}